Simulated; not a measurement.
{"formula": "TlBr2", "space_group": "Pnna", "property": "Seebeck coefficient against doping and temperature", "of": {"carriers": "holes"}, "method": {"name": "Boltzmann equation at a constant relaxation time, on r²SCAN's bands with spin–orbit coupling and without rVV10", "program": "The DFT code and BoltzTraP2 26.3.1", "known_error": "In our only tests with gaps over 1 eV in r²SCAN, on three oxides and TiCoSb, whose gaps reach 2.2 eV, it fell short of all 14 measured coefficients, typically by a third. Our checks add no k-points between the lines that a note describes, so a value can occasionally be off by several times what they show, above all where many bands cross near an edge, as in a supercell."}, "notes": ["Each mass is that of one parabolic band with as many holes and the same conductivity or Seebeck coefficient.", "The values without an axis are for grains of all orientations side by side.", "While one sign of carrier conducts, the coefficient depends on how the relaxation time changes with energy, and not on its length. The second set of values has scattering in proportion to the density of states, which in doped crystals missed measurements by more, nearly always falling short, and sometimes had the wrong sign.", "The highest power factor is sought among the dopings of 10¹⁷ to 10²¹ per cm³ that give the coefficient the carriers' own sign, and leave the Fermi level within 0.5 eV of the gap.", "Doping only moves the Fermi level in the static crystal's bands, which is crude at 10²¹ per cm³. Phonon drag and polarons are left out, and whether the crystal can be so doped or so heated isn't calculated.", "The remaining notes are on the crystal's structure and ground state.", "The gap of a halide in r²SCAN+rVV10 is typically 25 to 35% too narrow, by our tests."], "values": {"net_doping_per_cm3": [1e+18, 1e+19, 1e+20, 1e+21], "seebeck_coefficient_microvolt_per_K": {"300 K": [658, 460, 268, 100], "600 K": [728, 529, 331, 133], "900 K": [754, 557, 358, 157]}, "seebeck_coefficient_with_scattering_by_density_of_states_microvolt_per_K": {"300 K": [574, 376, 186, 51], "600 K": [679, 480, 284, 104], "900 K": [722, 530, 332, 141]}, "seebeck_coefficient_by_axis_microvolt_per_K": {"a": {"300 K": [691, 494, 304, 134], "600 K": [752, 553, 355, 151], "900 K": [766, 569, 370, 164]}, "b": {"300 K": [695, 497, 305, 124], "600 K": [758, 559, 361, 162], "900 K": [786, 589, 390, 191]}, "c": {"300 K": [641, 444, 250, 77], "600 K": [709, 510, 312, 113], "900 K": [737, 539, 340, 139]}}, "conductivity_over_relaxation_time_1e18_per_ohm_m_s": {"300 K": [0.008, 0.08, 0.76, 5.5], "600 K": [0.0048, 0.048, 0.47, 3.8], "900 K": [0.0034, 0.034, 0.33, 2.8]}, "conductivity_over_relaxation_time_by_axis_1e18_per_ohm_m_s": {"a": {"300 K": [0.0049, 0.049, 0.47, 4.4], "600 K": [0.0037, 0.037, 0.37, 3.3], "900 K": [0.0029, 0.029, 0.28, 2.5]}, "b": {"300 K": [0.0029, 0.029, 0.29, 2.7], "600 K": [0.0023, 0.023, 0.23, 2.0], "900 K": [0.0019, 0.019, 0.18, 1.7]}, "c": {"300 K": [0.016, 0.16, 1.5, 9.4], "600 K": [0.0084, 0.083, 0.81, 6.0], "900 K": [0.0054, 0.054, 0.53, 4.3]}}, "undoped_seebeck_coefficient_microvolt_per_K": {"900 K": -841}, "undoped_seebeck_coefficient_with_scattering_by_density_of_states_microvolt_per_K": {"900 K": -958}, "undoped_seebeck_coefficient_by_axis_microvolt_per_K": {"a": {"900 K": -865}, "b": {"900 K": -943}, "c": {"900 K": -720}}, "undoped_conductivity_over_relaxation_time_1e18_per_ohm_m_s": {"900 K": 0.00017}, "undoped_conductivity_over_relaxation_time_by_axis_1e18_per_ohm_m_s": {"a": {"900 K": 0.00017}, "b": {"900 K": 0.00017}, "c": {"900 K": 0.00018}}, "undoped_carriers_of_each_sign_per_cm3": {"900 K": 5400000000000000.0}, "fermi_level_below_the_valence_band_top_eV": {"300 K": [-0.14, -0.08, -0.01, 0.07], "600 K": [-0.34, -0.22, -0.1, 0.04], "900 K": [-0.56, -0.38, -0.2, 0.0]}, "conductivity_mass_in_electron_masses": {"300 K": [3.5, 3.5, 3.7, 5.1], "600 K": [5.9, 5.9, 6.0, 7.4], "900 K": [8.3, 8.3, 8.5, 9.9]}, "seebeck_mass_in_electron_masses": {"300 K": [3.6, 3.6, 3.7, 3.6], "600 K": [3.1, 3.1, 3.0, 2.6], "900 K": [2.5, 2.5, 2.5, 2.2]}, "highest_power_factor_over_relaxation_time_1e10_W_per_m_K2_s": {"300 K": 7.1, "600 K": 7.9, "900 K": 7.5}, "doping_at_that_power_factor_per_cm3": {"300 K": 4e+20, "600 K": 5e+20, "900 K": 6e+20}, "seebeck_coefficient_at_that_power_factor_microvolt_per_K": {"300 K": 167, "600 K": 196, "900 K": 198}, "gap_of_these_bands_eV": 1.73}, "structure": {"cell": {"a": 7.986, "b": 10.144, "c": 10.429}, "sites": [["Tl", "4c", 0.25, 0, 0.1779], ["Tl", "4d", 0.676, 0.25, 0.25], ["Br", "8e", -0.0055, 0.0503, 0.3248], ["Br", "8e", 0.1432, 0.6956, 0.4599]], "relaxed_in": "r²SCAN+rVV10", "starting_structure": "a measured one from the Crystallography Open Database"}, "ground_state": {"method": "r²SCAN+rVV10", "program": "dft", "energy_above_hull_meV_per_atom": 1, "magnetic_order": "none"}, "notes_on_the_results": {"notes": ["The bands have a gap of 1.73 eV, against a gap of 1.75 eV without spin–orbit coupling.", "Within 0.3 eV of their top, the valence bands have maxima at Γ (one valley), at the zone-boundary point k = (0, 0.5, 0) (one valley, 0.04 eV lower), at a point near k = (0.5, 0.31, 0.5) (2 valleys, 0.06 eV lower), at the zone-boundary point k = (0.5, 0.5, 0.5) (one valley, 0.09 eV lower) and further off at other points. Here k is in the reciprocal axes of the conventional cell. Valleys with a barrier of under 15 meV between them count as one. Where two bands cross, the interpolation can make the crossing look like a valley.", "The sums count the calculated bands' states within 1.2 eV of the band edges, with BoltzTraP2's limit on the Fermi function's argument (fd._FD_XMAX) set to 60. For the second set, our script finds the mean squared velocity at each energy in bins of 0.005 meV, on up to eight randomly shifted k-meshes.", "BoltzTraP2 interpolated the bands from 181 k-points that symmetry leaves distinct, and misses further points near the edges by about 2 meV. The crystal's lattice planes lie up to 10.4 Å apart, so each k-point near a band edge was put on a line of 12 across the zone, at right angles to those planes. As a check, the sums were repeated with lines of half as many, and with a Fourier series that is smoother from one line to the next, each time with other random shifts. That changes the given tables of Seebeck coefficients and conductivities by 2% or less, with a coefficient's size taken as at least 86 μV/K and at most 500.", "The undoped values hang on the gap, and the coefficient above all on the assumption that electrons and holes have the same relaxation time. At 900 K they hold only for a perfect crystal, since a real one's defects can outnumber so few carriers. At 300 and 600 K so few carriers cross the gap that they aren't given."]}, "run_times": {"this_property": ["r²SCAN single point (24 atoms, 3×3×3 k-mesh): 26 s on 4 vCPUs (AMD EPYC).", "r²SCAN single point (24 atoms, 54 k-points): 12 s on 16 vCPUs (AMD EPYC).", "r²SCAN single point with band energies, 2 runs (24 atoms, 3×3×3 k-mesh): 8 s (bands at 4 k-points) and 18 s (bands at 47 k-points) on 16 vCPUs (AMD EPYC).", "r²SCAN+SOC single point with band energies, 3 runs (24 atoms, 3×3×3 k-mesh): from 29 s (bands at 4 k-points) to 86 s (bands at 81 k-points) on 16 vCPUs (Intel Xeon), summing to 2.5 min.", "r²SCAN+SOC single point with band energies (24 atoms, 3×3×3 k-mesh, bands at 114 k-points): 4.5 min on 16 vCPUs (Intel Xeon).", "BoltzTraP2, band interpolation and Boltzmann transport, 3 runs (24 atoms, 26 bands): from 17 s to 26 s (both of those: 181 irreducible k-points) on 4 vCPUs (AMD EPYC), summing to 68 s.", "BoltzTraP2, band interpolation and search for valleys (24 atoms, 26 bands, 73 irreducible k-points): 2 s on 4 vCPUs (Intel Xeon).", "Together these used 2.1 vCPU-hours."]}}